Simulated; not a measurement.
{"material": "amorphous In₂₈Zn₂₈Ga₂₆Al₁₈ oxide", "family": "amorphous oxide semiconductors", "design": {"base": "In", "second": "Ga", "second_percent": 26, "third": "Zn", "third_percent": 28, "fourth": "Al", "fourth_percent": 18}, "nominal_atomic_percent": {"Al": 7.63, "Ga": 11.02, "In": 11.86, "O": 57.63, "Zn": 11.86}, "method": "The learned potential PET-MAD-S 1.6 cooled 6 melts of about 100 atoms (starting temperature 3200 to 3500 K) at 71 to 78 K/ps, with its pressure corrected to DFT's, to 45% of their starting temperature, and then to 300 K in a few ps. r²SCAN+rVV10 then relaxed each glass's atoms and volume at 0 K. Springs kept the hot anions from pairing. So fast a quench leaves more disorder than a real glass has, and the composition may really crystallise or unmix. VASP then calculated the cells in r²SCAN+rVV10 at one k-point, without spin. A cell counts as relaxed if no force is over 0.15 eV/Å. A learned potential proposes how the ions follow a strain or a field, and directions in which it slides are pinned. That can leave one cell's modulus a fifth too high. The moduli are Voigt's averages, an upper bound. Neighbours are counted within 1.32 times the cation's usual distance to its three nearest anions, and their means are over the cations. The mean bond length averages each kind of bond's median. The formation energy is from the elements' crystals and molecules, whose runs had their own cutoff and k-meshes, with no correction. The electrons' responses are plain r²SCAN's. ε∞ is from our DFT code, by perturbation theory on a 3×3×3 mesh, with the cells as VASP had relaxed them. The ions' part of κ is VASP's, with Born charges from a finite field at one k-point. The spectrum is VASP's, of independent electrons on a 3×3×3 mesh, with the empty bands raised by HSE06's shift. Tauc's line is fitted where α is 30,000 to 200,000 per cm, and no gap is given where it ends well below the cells' lowest transitions. The index is at 633 nm, from our DFT code's ε∞, with that spectrum's dispersion.", "check_against_measurements": {"summary": "Against measurements on dense films and bulk glasses of oxides and oxynitrides, this method's mean error, and its root-mean-square error in a change, were: density 1% low and 5% (45 cases); Young's modulus 18% low and 21% (29 cases); index 1% high and 3% (34 cases); dielectric constant κ 3% low and 37% (76 cases); Tauc gap 13% low and 23% (31 cases, and 1 with no value). Over amorphous materials of all sorts, they were 1% high and 2% for 50 bond lengths, and 1% high and 13% for 53 coordination numbers. No formation energy or thermal conductivity was compared. Those cases had ε∞ from VASP's finite field at one k-point, so the index and κ with our DFT code's ε∞ haven't been compared with measurements.", "properties": {"density": {"bar": "met", "least_change_taken_as_resolved": "12%"}, "Young's modulus": {"bar": "missed, with an error in a change of 21% (23% among films), against a bar of 11% and 64% for predicting no change", "least_change_taken_as_resolved": "26%"}, "refractive index": {"bar": "missed, with an error in a change of 4.1% among films, against a bar of 3.5% and 19% for predicting no change", "least_change_taken_as_resolved": "7%"}, "dielectric constant κ": {"bar": "missed, with an error in a change of 37% (45% among films), against a bar of 15% and 90% for predicting no change", "least_change_taken_as_resolved": "57%"}, "mean bond length": {"bar": "missed, with an error in a change of 2.7% among films, against a bar of 2% and 22% for predicting no change", "least_change_taken_as_resolved": "4%"}, "mean coordination number": {"bar": "missed, with an error in a change of 13% (15% among films), against a bar of 10% and 69% for predicting no change", "least_change_taken_as_resolved": "17%"}}}, "density_g_per_cm3": {"mean": 5.471, "standard_error": 0.065, "cells": 6}, "youngs_modulus_gpa": {"mean": 110.831, "standard_error": 3.946, "cells": 6}, "refractive_index": {"mean": 1.999, "standard_error": 0.014, "cells": 4}, "static_dielectric_constant": {"mean": 12.605, "standard_error": 0.531, "cells": 4}, "mean_coordination": {"mean": 4.771, "standard_error": 0.039, "cells": 6}, "mean_bond_length_angstrom": {"mean": 1.99, "standard_error": 0.004, "cells": 6}, "formation_energy_ev_per_atom": {"mean": -2.047, "standard_error": 0.005, "cells": 6}, "reuss_lower_bound_on_youngs_modulus_gpa": 102.889, "neighbours": {"Al": {"O": {"number": 4.378, "median_distance_angstrom": 1.783}}, "Ga": {"O": {"number": 4.576, "median_distance_angstrom": 1.889}}, "In": {"O": {"number": 5.592, "median_distance_angstrom": 2.163}}, "O": {"Al": {"number": 0.573, "median_distance_angstrom": 1.783}, "Ga": {"number": 0.878, "median_distance_angstrom": 1.889}, "In": {"number": 1.154, "median_distance_angstrom": 2.163}, "Zn": {"number": 0.904, "median_distance_angstrom": 1.998}}, "Zn": {"O": {"number": 4.38, "median_distance_angstrom": 1.998}}}, "notes_on_the_results": {"remarks": ["HSE06's highest filled and lowest empty levels at Γ, which may be a defect's, lie 2.61, 2.47, 2.86, 2.60 eV apart in the cells. It puts the six levels on each side of the gap 1.21 eV further apart, on average, than r²SCAN does.", "No Tauc gap is given, since the fitted line ends below the cells' lowest transitions.", "The cells' own indices are 2.023, 1.967, 1.983, 2.023, and those cells' mean density is 5.510 g/cm³."]}, "run_times": ["r²SCAN response to a field in our DFT code, 4 runs (99 to 104 atoms): 25 to 32 s each on one H100."]}